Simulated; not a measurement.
{"formula": "Cm4SiS3", "space_group": "I4/mmm", "property": "electric field gradients and quadrupole couplings", "method": {"name": "r²SCAN", "program": "dft", "known_error": "In our tests on 74 crystals, none a known magnet or with a U, 83 quadrupole couplings lay typically 10% from the measured ones, but small ones can be far off, and in four salts with nearly degenerate d orbitals Fe's Mössbauer splittings were mostly 1.6 to 3 times too large."}, "notes": ["The gradients are for atoms at rest. Vzz is the tensor's principal value of largest size. A coupling is the size of eQVzz/h, for the isotope's tabulated quadrupole moment Q (Stone, IAEA, INDC(NDS)-0833, 2021). A site's number counts its element's sites in the structure's order.", "Spin–orbit coupling is left out, which can move the gradients at and beside Cm. In our tests it moved some heavy elements' by next to nothing, and Bi's in Bi₂Se₃ by over half.", "The gradients are those of the magnetic state, whose order, uneven filling of the orbitals or slight distortion can give a site a gradient or an asymmetry that the structure's symmetry forbids. Where it makes a site's atoms differ, the largest is given. An NQR line leaves out the hyperfine field of that order, which would split it.", "The remaining notes are on the crystal's structure and ground state.", "Nearly all the compounds of Cm from which the hull is built are copies of like elements' compounds, so a missing competing phase is likelier than usual.", "r²SCAN can choose the wrong magnetic order in a metal."], "caution": "Some of these results are doubtful; see the notes after them.", "structure": {"cell": {"a": 5.717, "c": 11.474}, "sites": [["Cm", "4c", 0, 0.5, 0], ["Cm", "4e", 0, 0, 0.2486], ["Si", "2a", 0, 0, 0], ["S", "2b", 0, 0, 0.5], ["S", "4d", 0, 0.5, 0.25]], "relaxed_in": "r²SCAN", "starting_structure": "a guess, made by putting other elements into another crystal's structure, with its cell estimated from like compounds, by learned potentials and a fit to DFT's volumes"}, "values": {"sites": {"Cm1": {"Vzz_1e21_V_per_m2": null}, "Cm2": {"Vzz_1e21_V_per_m2": null}, "Si": {"Vzz_1e21_V_per_m2": -0.84, "asymmetry": 0.27}, "S1": {"Vzz_1e21_V_per_m2": 1.47, "asymmetry": 0.11, "Vzz_axis": "along c (towards a neighbouring Cm)", "isotope": "33S", "quadrupole_coupling_size_MHz": 2.47, "highest_NQR_line_MHz": 1.24}, "S2": {"Vzz_1e21_V_per_m2": -0.58, "asymmetry": 0.27, "Vzz_axis": "towards a neighbouring Cm", "isotope": "33S", "quadrupole_coupling_size_MHz": 0.969, "highest_NQR_line_MHz": 0.491}}}, "ground_state": {"method": "r²SCAN", "program": "dft", "energy_above_hull_meV_per_atom": 0, "magnetic_order": "antiferromagnetic"}, "notes_on_the_results": {"notes": ["In 10²¹ V/m², Vzz comes out as −30.1 (asymmetry 0.09) at Cm1 and −15.3 (asymmetry 0.13) at Cm2. That isn't given as a value, since the f shell may be partly filled, and this calculation can't be relied on for which of its orbitals are filled.", "By Löwdin's projections, S1's p orbital along the axis of Vzz holds 1.52 electrons, and the two across it 1.54 each on average; S2's p orbital along the axis of Vzz holds 1.53 electrons, and the two across it 1.53 each on average. These counts move charge from anions to cations, so they compare only between sites with like neighbours, and to about 0.03 electron. In our tests an imbalance of under 0.2 electron followed the gradient poorly.", "At Si, a coarser mesh of k-points may change the gradient by up to a quarter, or by 0.04 × 10²¹ V/m² where it is small.", "The remaining notes are on the crystal's structure and ground state.", "In its magnetic order, a distortion strains the crystal by up to 0.6%, which is averaged out in the structure that is given."]}, "run_times": {"this_property": ["r²SCAN single point with electric field gradients, 2 runs (16 atoms, spin-polarised): 51 s (216 k-points) and 2.4 min (480 k-points) on 16 vCPUs (Intel Xeon).", "r²SCAN single point (16 atoms, 216 k-points, spin-polarised): 1.7 min on 16 vCPUs (Intel Xeon).", "Together these used 78 vCPU-minutes."]}}